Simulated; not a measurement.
{"formula": "HoPO4", "space_group": "I4_1/amd", "property": "the optical frequencies, with the atoms that move in each", "method": {"name": "lattice dynamics at Γ, starting from the crystal as relaxed in r²SCAN+D3", "program": "our DFT code", "run_in": "r²SCAN+D3", "as_run": ["Our DFT code calculated the vibrations at Γ by perturbation theory in r²SCAN+D3, for the relaxed crystal."], "in_general": "The harmonic frequencies at the zone centre of the primitive cell are calculated in the ground state's own method and magnetic order, for a metal or an insulator. They leave out the longitudinal shift, anharmonicity and the rest of the zone, so they can't show that a crystal is stable. Against 15 or more crystals' measurements, r²SCAN's and HSE06's highest frequency was typically 2 or 3% off, more if soft. Our DFT code gives the force constants, or VASP the forces on displaced atoms, from which our own scripts take them. The scripts impose the crystal's symmetry and the acoustic sum rule, and find the modes.", "caveats": ["Our PAW files hold the 4f electrons of Ho in the core, as those of a trivalent ion, so its 4f moments and levels are left out unless a method treats that shell by name."]}, "notes": ["Our DFT code calculated the vibrations at Γ by perturbation theory in r²SCAN+D3, for the relaxed crystal."], "structure": {"origin_choice": 2, "cell": {"a": 6.839, "c": 5.984}, "sites": [["Ho", "4a", 0, 0.75, 0.125], ["P", "4b", 0, 0.25, 0.375], ["O", "16h", 0, 0.0741, 0.2146]], "relaxed_in": "r²SCAN+D3", "starting_structure": "a measured one from the Crystallography Open Database"}, "values": {"lowest_optical_vibration_at_Γ_in_cm⁻¹": 113, "highest_vibration_at_Γ_without_the_longitudinal_shift_in_cm⁻¹": 1069}, "notes_on_the_results": {"notes": ["Optical vibrations at Γ in cm⁻¹, each with the element that has the largest share of its kinetic energy: 113 (100% O), 134 (×2, 73% Ho), 145 (94% Ho), 186 (×2, 73% O), 205 (×2, 49% O), 235 (100% O), 272 (54% O), 306 (×2, 72% O), 312 (66% O), 327 (100% O), 342 (×2, 96% O), 417 (100% O), 486 (100% O), 515 (×2, 71% O), 560 (100% O), 575 (×2, 78% O), 633 (65% O), 656 (70% O), 993 (100% O), 998 (×2, 59% O), 1007 (100% O), 1028 (×2, 60% O), 1068 (56% O), 1069 (61% O). In a polar crystal these are the transverse frequencies.", "Each element's frequency in cm⁻¹, if one of its atoms moved in every primitive cell, all in step, with the other atoms held, as a root mean square over sites and directions: Ho 158, P 739 and O 602. The root mean square of all the frequencies at Γ, with the three acoustic ones as zero, is 580 cm⁻¹."]}, "run_times": {"this_calculation": ["Our DFT code, r²SCAN+D3 DFPT Γ-point phonons with their ground state (12 atoms, 4×4×4 k-mesh): 26 s on 16 vCPUs (AMD EPYC)."]}}